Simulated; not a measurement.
{"step": "N–H + H on an anion → bare N + H₂, in a cell of charge +1", "site": "a dangling bond on N, backed by two Si", "place": "3.0 Å into the amorphous Si₃N₄ from interface 1, Si(001) under Si₃N₄", "stack": "Si₃N₄ on Si(001)", "series": ["the step X–H + H on an anion → bare X + H₂, in a cell of charge +1 (X is the site's own atom), at the dangling bonds in a stack of Si₃N₄ on Si(001)"], "model": "The clean cell has 253 atoms and is 11.5 × 11.5 Å in the plane. It repeats 19 Å of Si and 10 Å of amorphous Si₃N₄, with no vacuum. In the plane the Si has r²SCAN's lattice constant (a = 5.444 Å). The film is one small network of about 2.9 g/cm³, which stands in for the glass. 12% of its atoms are H, which its band edges and permittivity leave out. The channel's atoms with one, two and three bonds to N number 1, 6 and 2 at interface 1, and 2, 5 and 3 at interface 2. The cell has one twofold N atom and one fourfold N atom. The cell is one of 48 networks that were annealed by switching bonds under a model of springs, with 18 H atoms on chosen sorts of site. The learned potential PET-MAD relaxed the lowest, and r²SCAN chose among eight for a low energy, a clean gap, a small field in the channel and a usual density. The cell was aged until 47 anneals and pushes with PET-MAD proposed nothing that r²SCAN put 0.01 eV lower. r²SCAN then relaxed its atoms and its period. A real interface has many local structures, and this is only one.", "method": "Plane-wave PAW DFT in our DFT code, with waves that fade out about a cutoff of 510 eV and end at 561, the one k-point (¼, ¼, ¼) and 0.01 eV of Gaussian smearing. A model of springs sketched routes for this step, with its possible partners and the sides from which they meet. A learned potential followed those, and proposed 2 routes. The meta-GGA r²SCAN took a single point at each one's top, and relaxed the ends of each, with all atoms free in a fixed lattice. It ran a climbing-image nudged elastic band of five inner images on 1 of them. The values in the screened hybrid HSE06 and the double range-separated hybrid HISS are single points on r²SCAN's structures. A charge's periodic images are removed by this study's own solution of Komsa and Pasquarello's model for layered dielectrics. A band edge is the bulk's in the same functional, lined up by the potential in its layer. Every functional's start, top and end were solved with a search for lower electronic states. This is one step at one site of one model, and another mechanism can be lower. The energies have no vibrations, tunnelling or temperature.", "known_errors": "Against 10 measured activation energies of H₂'s reaction with dangling bonds and of the H's loss, with zero-point terms, HSE06 was 0.35 eV off on average (16% of their size). That missed our marks, but beat predicting no change between like cases. The others' mean misses were: HISS 0.36 eV (17%), r²SCAN 0.39 eV (18%). At the Si and Ge of a channel, its barriers counted from H₂ in the gas were on average 0.33 eV too low (21%), and its energies to free an H atom 0.48 eV too high (18%). Some of the measured barriers count from H₂ dissolved in the oxide, which could move that first error by 0.1 eV (6%) either way. Those are all in Si, SiGe, SiC or SiO₂, and no other material's, passivant's or step's energy was checked. This stack's HSE06 barrier for holes from Si into amorphous Si₃N₄, as a mean over its interfaces, is 0.43 eV (23%) under the median of 5 laboratories' measurements. This stack's HSE06 barrier for electrons from the valence edge of Si into amorphous Si₃N₄, as a mean over its interfaces, is 0.20 eV (6%) under one laboratory's measurement. At the nitride's K centre (a dangling bond on Si with three N behind it), HSE06 had the neutral's spin on that Si, as measured, at 6 of 6 sites, and the measured negative U at 2 of 6 sites (with no value at 1). The mean of its two levels was 1.22 eV too low (27% of the gap). This is no independent check. In 162 cases drawn at random, a wider search from another seed found a top over 0.1 eV lower in r²SCAN for 11, by up to 1.05 eV (65% of its barrier). In 124 cases, VASP's r²SCAN barrier on the same structures differed by 0.01 eV on average (0.9%).", "notes": ["In r²SCAN the path from the end has to climb at least 0.73 eV out of a well past the top, which is more than its barrier. So no rate is given that way.", "In r²SCAN the path passes a well of at least 0.73 eV, so it is more than one step, and only one of its tops was climbed.", "The hybrids' values are single points on r²SCAN's path.", "In HSE06, HISS and r²SCAN the top has a hole in the stack's own bands, or on atoms further from the site. Its energy then may depend on this thin cell, so no barrier or reaction energy uses it.", "In HSE06, HISS and r²SCAN the end has two holes in the stack's own bands, or on atoms further from the site. Its energy then may depend on this thin cell, so no barrier or reaction energy uses it."], "conventions": "The reaction energy is the end's less the start's. Each is this route's own local minimum, with the reactants or the products side by side, and their lowest form can lie well under it. Atoms keep their numbers in the clean stack, but for added ones and the site's own H, which follow those, and z runs across the layers. Each near atom is given in one periodic image, so a bond may cross the cell's edge. An IAO charge is an atom's charge in our DFT code's intrinsic atomic orbitals. This thin cell's gap is wider than the bulk's, so it can hold a carrier on atoms that it would leave in a thick layer.", "bonds_in_r²SCAN": {"broken": ["N127–H255", "N143–H254"], "formed": ["H254–H255"]}, "paths": {"r²SCAN": {"note": "These energies are of the electronic state that the band followed. With the atoms unmoved, the search for lower states lowered the top by 0.15 eV. Only the start, top and end were searched.", "distance_along_it_angstrom": [0.0, 2.16, 3.32, 5.6, 7.54, 9.41, 10.67], "uncorrected_energy_eV": [0.0, 2.45, 2.11, 2.3, 1.72, 3.11, 2.62], "lengths_angstrom": {"N127–H255": [1.03, 2.49, 2.63, 2.57, 3.28, 3.51, 4.14], "N143–H254": [1.01, 1.01, 1.01, 1.02, 1.01, 1.2, 2.05], "N222–H255": [3.65, 3.9, 4.32, 3.21, 4.26, 3.99, 4.74], "H254–H255": [2.97, 3.6, 4.14, 2.06, 2.31, 1.05, 0.75]}}}, "hydrogen's_vibrations_in_r²SCAN": {"moving_atoms_with_all_others_held": ["H254", "H255"], "harmonic_modes_per_cm": {"start": [624, 960, 1098, 1132, 3162, 3391], "top": ["896i", 355, 723, 1190, 1277, 1405], "end": [338, 537, 618, 674, 706, 4265]}, "zero_point_energy_to_add_eV": {"barrier": {"H": -0.336, "D": -0.237}, "reverse_barrier": {"H": -0.136, "D": -0.096}, "reaction_energy": {"H": -0.2, "D": -0.142}}}, "electrons_in_HSE06": {"gap of Si, eV": 1.13, "start": {"iao_charges": {"H254": 0.31, "H255": 0.34, "N143": -1.05, "N222": -1.06}}, "top": {"iao_charges": {"H254": 0.19, "H255": 0.0, "N143": -0.96, "N222": -1.05}, "hirshfeld_spins": {"H255": -0.38, "N143": -0.23, "H254": -0.07}}, "end": {"iao_charges": {"H254": 0.04, "H255": -0.06, "N143": -1.19, "N222": -1.06}}}, "ends_in_r²SCAN": {"start": [{"atom": "H254", "bonds_angstrom": {"N143": 1.012}}, {"atom": "H255", "bonds_angstrom": {"N127": 1.031}}, {"atom": "N143", "bonds_angstrom": {"H254": 1.012, "Si166": 1.7, "Si163": 1.726}, "bond_angles_degrees": [104.1, 117.0, 119.0]}, {"atom": "N222", "bonds_angstrom": {"Si161": 1.767, "Si163": 1.788, "Si114": 1.797}, "bond_angles_degrees": [107.2, 110.0, 115.7]}], "end": [{"atom": "H254", "bonds_angstrom": {"H255": 0.746}}, {"atom": "H255", "bonds_angstrom": {"H254": 0.746}}, {"atom": "N143", "bonds_angstrom": {"Si166": 1.645, "Si163": 1.666}, "bond_angles_degrees": [101.9]}, {"atom": "N222", "bonds_angstrom": {"Si114": 1.747, "Si161": 1.752, "Si163": 1.819}, "bond_angles_degrees": [108.4, 109.1, 117.7]}]}, "near_atoms_in_r²SCAN_angstrom": {"start": {"H255": [-0.95, 0.98, -2.26], "H254": [-0.53, -1.2, -0.28], "H150": [-0.96, 1.45, 0.03], "N143": [-1.33, -1.82, -0.27], "N149": [-0.5, 2.3, -0.3], "N234": [1.29, -1.87, -0.85], "Si159": [1.25, 2.29, -0.33], "Si153": [2.5, -0.77, -0.25], "H128": [-0.81, -0.35, -3.23], "N216": [2.19, -0.51, 1.48], "N236": [-0.06, -0.63, 2.94], "N231": [-2.94, 0.27, -0.72], "Si166": [-2.82, -1.24, 0.3], "N127": [-1.38, 0.5, -3.06], "Si163": [-1.73, -2.63, -1.74], "Si193": [1.21, -3.34, 0.05], "Si161": [1.13, -2.84, -2.27], "Si183": [-3.0, -0.1, -2.46], "N222": [-0.46, -2.56, -3.0], "N245": [-3.08, -1.81, -2.5], "H152": [-0.28, 3.17, -3.05], "N208": [0.72, -4.29, -1.34], "N230": [-4.0, -2.56, -0.12], "N224": [-1.99, -4.22, -1.25], "Si111": [-1.18, 1.65, -4.55], "N151": [-1.03, 3.2, -3.75], "Si114": [-0.93, -3.7, -4.3], "N248": [-0.82, -5.37, -3.49]}, "top, those over 0.1 Å from the start": {"H255": [0.0, 0.0, 0.0], "H254": [-0.57, -0.86, -0.17], "H150": [-1.06, 1.52, -0.38], "H128": [-0.65, 0.29, -2.58], "N127": [-1.46, 0.52, -3.15], "H152": [-0.47, 3.19, -2.93], "Si111": [-1.2, 1.62, -4.45]}, "end, those over 0.1 Å from the start": {"H255": [-0.1, 0.3, 0.72], "H254": [-0.28, -0.26, 0.26], "H150": [-1.07, 1.57, -0.53], "N143": [-1.29, -1.97, -0.23], "H128": [-0.63, -0.01, -2.82], "Si166": [-2.71, -1.31, 0.27], "N127": [-1.45, 0.46, -3.19], "Si193": [1.1, -3.28, 0.07], "Si183": [-2.9, -0.12, -2.51], "H152": [-0.5, 3.16, -2.92], "N224": [-2.06, -4.28, -1.32], "Si111": [-1.19, 1.59, -4.46]}}, "in_a_second_code_eV": {"about": "r²SCAN single points on the same structures, over the start and uncorrected.", "VASP 6.6.1": {"top": 2.97, "end": 2.65}, "our DFT code": {"top": 2.95, "end": 2.62}}, "run_times": ["r²SCAN relaxation in our DFT code (253 atoms): 48 s on 16 vCPUs (AMD EPYC).", "r²SCAN single point with a search for lower states in our DFT code, 4 runs (253 to 254 atoms): 81 to 934 s each on 16 vCPUs (AMD EPYC, Intel Xeon).", "searches for saddles and their ends with a learned potential, and not DFT (254 atoms): 121 s on one shared H100.", "r²SCAN single point in our DFT code, 2 runs (254 atoms): 54 to 101 s each on 16 vCPUs (AMD EPYC, Intel Xeon).", "r²SCAN relaxation of a reaction's end in our DFT code, 4 runs (254 atoms): 72 to 1,627 s each on 16 vCPUs (AMD EPYC, Intel Xeon).", "r²SCAN elastic band in our DFT code (254 atoms): 6,733 s on 16 vCPUs (Intel Xeon).", "r²SCAN relaxation of a reaction's end in our DFT code (252 atoms): 36 s on one H100.", "r²SCAN single point with a search for lower states in our DFT code (252 atoms): 13 s on one H100.", "HSE06 single point with a search for lower states in our DFT code, 2 runs (254 atoms): 587 to 1,877 s each on 32 vCPUs (AMD EPYC, Intel Xeon).", "HSE06 single point with a search for lower states in our DFT code (253 atoms): 26 s on one H200.", "HSE06 single point with a search for lower states in our DFT code, 2 runs (252 to 254 atoms): 38 s each on one H100.", "HISS single point with a search for lower states in our DFT code, 2 runs (252 to 254 atoms): 451 to 1,176 s each on 32 vCPUs (AMD EPYC, Intel Xeon).", "HISS single point with a search for lower states in our DFT code (253 atoms): 42 s on one H200.", "HISS single point with a search for lower states in our DFT code, 2 runs (254 atoms): 75 to 135 s each on one H100.", "r²SCAN displacements of hydrogen in our DFT code, 3 runs (254 atoms): 229 to 494 s each on 16 vCPUs (AMD EPYC, Intel Xeon)."]}